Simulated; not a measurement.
{"material": "amorphous Si₆₇C₂₂N₁₁ at 2.581 g/cm³", "family": "covalent amorphous films", "design": {"base": "Si", "second": "C", "second_percent": 22, "third": "N", "third_percent": 11, "fourth": null, "fourth_percent": 0, "packing": 102}, "nominal_atomic_percent": {"C": 22.0, "N": 11.0, "Si": 67.0}, "method": "One cell of this glass, which learned potentials quenched from the melt and DFT then relaxed. One cell's values scatter about the glass's. Springs hindered gas molecules from forming while it was hot, and where there is Si they also hinder any O from bonding to C or H. The density is an input. So fast a quench leaves far more dangling bonds than a real film has, and the composition may really crystallise or unmix. VASP then calculated the cells in r²SCAN+rVV10 at one k-point, without spin. A cell counts as relaxed if no force is over 0.15 eV/Å. A learned potential proposes how the ions follow a strain or a field, and directions in which it slides are pinned. That can leave one cell's modulus a fifth too high. The moduli are Voigt's averages, an upper bound. Neighbours are counted within 0.4 Å of the sum of their covalent radii but not across four-membered rings, and their means are over the atoms other than hydrogen. The mean bond length averages each kind of bond's median, and leaves out bonds to hydrogen. The formation energy is from the elements' crystals and molecules, whose runs had their own cutoff and k-meshes, with no correction. The electrons' responses are plain r²SCAN's. The spectrum is of independent electrons on a finer mesh, with the empty bands raised by HSE06's shift. The index is at 633 nm, from ε∞ in a finite field, with that spectrum's dispersion. A defect's absorption can pull a cell's index below √ε∞.", "check_against_measurements": {"summary": "Against measurements on deposited films, at their measured densities, this method's mean error, and its root-mean-square error in a change, were: Young's modulus 15% high and 31% (9 cases, and 4 with no value); index 31% high and 76% (10 cases, and 7 with no value); dielectric constant κ 4% low and 23% (13 cases, and 1 with no value). Over amorphous materials of all sorts, they were 1% high and 2% for 50 bond lengths, and 1% high and 13% for 53 coordination numbers. The index did no better than predicting no change. No formation energy or thermal conductivity was compared.", "properties": {"Young's modulus": {"bar": "missed, with an error in a change of 31%, against a bar of 22% and 143% for predicting no change", "least_change_taken_as_resolved": "37%"}, "dielectric constant κ": {"bar": "missed, with an error in a change of 23%, against a bar of 15% and 40% for predicting no change", "least_change_taken_as_resolved": "27%"}, "mean bond length": {"bar": "missed, with an error in a change of 2.7% among films, against a bar of 2% and 22% for predicting no change", "least_change_taken_as_resolved": "4%"}, "mean coordination number": {"bar": "missed, with an error in a change of 13% (15% among films), against a bar of 10% and 69% for predicting no change", "least_change_taken_as_resolved": "17%"}}, "failed": {"refractive index": "an error in a change of 76%, against a bar of 3.5% and 18% for predicting no change"}}, "atoms_in_the_cell": {"C": 22, "N": 10, "Si": 66}, "density_g_per_cm3": 2.581, "youngs_modulus_gpa": 187.846, "mean_coordination": 3.837, "mean_bond_length_angstrom": 2.077, "formation_energy_ev_per_atom": 0.03, "pressure_gpa": -5.272, "bulk_modulus_gpa": 103.939, "shear_modulus_gpa": 78.348, "hse06_gap_between_levels_at_gamma_ev": 0.386, "failures": ["It gave no response to a field. Its gap in r²SCAN is under 0.25 eV, which is too narrow for a finite field."], "structure_from_the_learned_potential": {"cubic_cell_side_angstrom": 11.325, "positions_angstrom": {"C": [[6.273, 3.042, 3.296], [2.809, 2.486, 9.659], [5.709, 11.212, 3.607], [7.492, 0.401, 1.602], [4.248, 8.46, 4.937], [8.414, 5.183, 9.52], [11.24, 11.295, 4.804], [1.743, 10.589, 2.231], [7.772, 3.079, 0.514], [8.55, 3.466, 5.723], [3.252, 10.141, 2.155], [4.9, 1.628, 0.666], [3.464, 6.686, 2.232], [4.094, 3.709, 6.88], [6.753, 0.645, 9.735], [2.711, 11.095, 10.741], [5.556, 3.634, 9.573], [1.145, 0.342, 7.789], [3.993, 2.946, 5.744], [6.056, 5.94, 7.5], [2.855, 11.294, 5.015], [4.18, 0.959, 7.913]], "N": [[1.026, 1.976, 3.532], [3.417, 3.814, 2.882], [3.159, 6.574, 7.127], [2.101, 2.08, 1.135], [4.555, 5.504, 4.809], [1.561, 8.891, 6.299], [9.247, 2.061, 3.291], [5.546, 10.153, 0.243], [1.913, 6.847, 4.319], [3.517, 4.38, 0.235]], "Si": [[6.274, 0.775, 5.225], [6.141, 8.394, 5.093], [2.666, 9.205, 10.427], [1.475, 0.488, 0.75], [4.061, 10.209, 3.935], [7.104, 10.81, 11.229], [6.291, 2.261, 10.763], [7.812, 2.467, 4.326], [7.483, 2.809, 7.102], [9.737, 6.179, 8.525], [8.824, 5.326, 5.315], [0.426, 6.622, 9.687], [10.443, 3.244, 6.069], [7.486, 10.52, 3.084], [10.009, 1.647, 9.597], [10.774, 1.826, 4.257], [3.662, 6.858, 4.107], [10.807, 5.617, 6.5], [8.483, 8.837, 10.642], [1.347, 10.695, 6.122], [5.508, 11.112, 8.48], [4.138, 4.975, 1.72], [0.013, 4.681, 11.024], [4.264, 2.765, 8.483], [2.637, 0.719, 9.035], [6.706, 10.307, 6.56], [4.29, 9.097, 8.624], [4.358, 5.067, 10.193], [4.191, 11.147, 0.609], [4.053, 1.108, 6.021], [7.97, 6.19, 1.965], [8.404, 8.178, 8.157], [0.534, 9.009, 2.18], [3.415, 8.373, 1.311], [8.999, 10.245, 7.103], [6.993, 8.228, 2.792], [3.231, 8.333, 6.636], [10.445, 8.23, 3.942], [8.037, 6.486, 10.957], [0.204, 2.103, 7.866], [2.47, 5.818, 8.64], [1.433, 3.659, 9.185], [4.467, 5.509, 6.58], [10.993, 10.718, 8.53], [6.871, 4.534, 8.526], [6.037, 7.525, 8.587], [0.759, 7.542, 5.427], [5.803, 6.813, 10.758], [5.905, 1.332, 2.302], [6.624, 4.25, 1.845], [5.602, 8.557, 0.926], [4.542, 3.815, 4.186], [1.827, 3.104, 2.515], [8.803, 1.691, 1.587], [9.112, 3.797, 10.599], [9.602, 10.284, 4.73], [0.45, 8.923, 9.879], [7.28, 6.788, 6.327], [0.35, 4.924, 2.03], [1.605, 6.802, 2.58], [9.831, 5.963, 3.258], [1.45, 0.305, 3.768], [3.36, 2.648, 0.117], [10.448, 9.548, 0.345], [10.51, 0.603, 0.308], [8.129, 0.957, 8.449]]}}, "structure_relaxed_by_dft": {"cubic_cell_side_angstrom": 11.325, "positions_angstrom": {"C": [[6.271, 3.046, 3.298], [2.803, 2.491, 9.677], [5.719, 11.196, 3.585], [7.515, 0.403, 1.586], [4.25, 8.462, 4.945], [8.425, 5.154, 9.502], [11.234, 11.295, 4.821], [1.734, 10.571, 2.239], [7.761, 3.087, 0.523], [8.546, 3.434, 5.732], [3.252, 10.138, 2.154], [4.906, 1.633, 0.659], [3.459, 6.709, 2.225], [4.036, 3.717, 6.881], [6.777, 0.648, 9.723], [2.713, 11.103, 10.738], [5.542, 3.648, 9.566], [1.14, 0.35, 7.793], [3.974, 2.941, 5.746], [6.069, 5.925, 7.476], [2.866, 11.296, 5.009], [4.169, 0.95, 7.915]], "N": [[1.022, 1.99, 3.542], [3.404, 3.832, 2.882], [3.149, 6.583, 7.135], [2.125, 2.077, 1.157], [4.536, 5.505, 4.806], [1.561, 8.905, 6.297], [9.252, 2.064, 3.287], [5.557, 10.156, 0.248], [1.898, 6.857, 4.32], [3.513, 4.389, 0.237]], "Si": [[6.313, 0.766, 5.213], [6.146, 8.382, 5.084], [2.654, 9.196, 10.438], [1.485, 0.484, 0.759], [4.066, 10.207, 3.925], [7.112, 10.821, 11.228], [6.289, 2.268, 10.754], [7.815, 2.445, 4.32], [7.435, 2.778, 7.1], [9.732, 6.165, 8.514], [8.859, 5.284, 5.31], [0.388, 6.659, 9.707], [10.447, 3.243, 6.1], [7.497, 10.505, 3.048], [10.014, 1.642, 9.622], [10.776, 1.837, 4.277], [3.65, 6.863, 4.108], [10.832, 5.591, 6.522], [8.502, 8.845, 10.619], [1.352, 10.707, 6.114], [5.503, 11.103, 8.468], [4.121, 4.994, 1.722], [0.014, 4.698, 11.009], [4.246, 2.758, 8.482], [2.634, 0.726, 9.05], [6.724, 10.285, 6.559], [4.294, 9.088, 8.632], [4.335, 5.083, 10.188], [4.193, 11.15, 0.607], [4.062, 1.104, 6.01], [7.997, 6.18, 1.946], [8.391, 8.134, 8.114], [0.524, 9.01, 2.191], [3.436, 8.389, 1.311], [9.015, 10.236, 7.098], [7.012, 8.212, 2.77], [3.233, 8.343, 6.64], [10.447, 8.213, 3.943], [8.049, 6.473, 10.948], [0.215, 2.112, 7.901], [2.452, 5.854, 8.661], [1.441, 3.681, 9.203], [4.46, 5.503, 6.579], [10.962, 10.76, 8.542], [6.886, 4.522, 8.512], [6.06, 7.523, 8.567], [0.75, 7.539, 5.449], [5.814, 6.82, 10.756], [5.906, 1.333, 2.293], [6.632, 4.256, 1.844], [5.605, 8.555, 0.922], [4.545, 3.815, 4.187], [1.819, 3.116, 2.516], [8.811, 1.71, 1.586], [9.104, 3.791, 10.621], [9.588, 10.272, 4.722], [0.405, 8.955, 9.933], [7.302, 6.758, 6.28], [0.349, 4.929, 2.023], [1.596, 6.808, 2.577], [9.837, 5.933, 3.255], [1.455, 0.31, 3.765], [3.374, 2.651, 0.126], [10.416, 9.592, 0.411], [10.547, 0.642, 0.339], [8.139, 0.927, 8.417]]}}, "run_times": ["melt and quenches on learned NEPs in LAMMPS, and an anneal on PET-MAD-S 1.6, 6 runs (98 to 102 atoms): 4,020 to 4,595 s each on 4 vCPUs (AMD EPYC).", "r²SCAN+rVV10 relaxation in VASP, 6 runs (98 to 102 atoms): 356 to 1,015 s each on 16 vCPUs (AMD EPYC, Intel Xeon).", "r²SCAN response to a field in VASP, with no result, 2 runs: 66 to 5,238 s each on 16 vCPUs (AMD EPYC, Intel Xeon).", "r²SCAN+rVV10 elastic constants in VASP, 6 runs (98 to 102 atoms): 555 to 1,325 s each on 16 vCPUs (AMD EPYC, Intel Xeon).", "HSE06 levels in VASP, 4 runs (98 to 102 atoms): 98 to 153 s each on 16 vCPUs (AMD EPYC).", "r²SCAN optical spectrum in VASP, 4 runs (98 to 102 atoms): 437 to 656 s each on 16 vCPUs (AMD EPYC, Intel Xeon).", "r²SCAN response to a field in VASP, 2 runs (102 atoms): 1,571 to 1,636 s each on 16 vCPUs (AMD EPYC).", "r²SCAN+rVV10 force constants in VASP, 2 runs (102 atoms): 343 to 433 s each on 16 vCPUs (Intel Xeon)."]}